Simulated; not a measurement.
{"formula": "Si2BAs", "space_group": "I-42d", "property": "a calculation that gave no result", "of": {"calculation": "a search for hops corrected by DFT", "settings": {"ion": "As", "by": "interstitial", "charge": 0, "directions": 3}}, "method": {"name": "a search for hops corrected by DFT, for the crystal as relaxed in r²SCAN", "program": "UPET 0.3.1, and the DFT code"}, "caution": "The crystal's structure or ground state is in some doubt; see the notes after the results.", "structure": {"cell": {"a": 5.085, "c": 10.043}, "sites": [["Si", "8d", 0.188, 0.25, 0.125], ["B", "4a", 0, 0, 0], ["As", "4b", 0, 0, 0.5]], "relaxed_in": "r²SCAN", "starting_structure": "a calculated one from the Alexandria database"}, "ground_state": {"method": "r²SCAN", "program": "dft", "energy_above_hull_meV_per_atom": 20, "magnetic_order": "none"}, "notes_on_the_results": {"notes": ["No barrier is given for interstitial As in a neutral cell in all three directions, since DFT didn't settle the saddle in 10 steps from the learned potential's structure. The search ran in the learned potential PET-MAD, in a supercell of 64 atoms that repeats every 10.2 Å, with the crystal's lattice held. The supercell is neutral, but its interstitial may pass charge to the crystal's bands, and a real one may be charged. As the potential relaxes it in this supercell, without DFT, the interstitial can rest in several forms. Form A is at (0.12, 0.11, 0.22), with 2 B at 2.14 to 2.42 Å, 2 Si at 2.29 to 2.54 Å and 1 As at 2.34 Å (1 atom of Si has moved 1.2 Å). Form B, which is 0.36 eV higher, is at (0.20, 0.43, 0.34), with 1 B at 1.94 Å and 2 Si at 2.19 to 2.53 Å. Form C, which is 0.41 eV higher, is at (0.07, 0.13, 0.67), with 1 Si at 2.21 Å and 2 As at 2.34 Å. Form D, which is 0.48 eV higher, is a pair of As atoms 2.23 Å apart that share one As site. In r²SCAN, form A is the lowest, and form B is 0.49 eV higher. Energies are counted from the interstitial's lowest form, and the potential's values, in the same supercell, are in brackets. Those values, all of the potential's other figures below and the lengths of the hops come from structures that the potential relaxed and DFT didn't. The interstitial's hops calculated in r²SCAN are one from form C to form D, in which 2 atoms move together, by 1.16 and 1.02 Å, with its saddle at 0.58 eV (0.73); one from form C to form D, in which 2 atoms move together, by 1.81 and 1.18 Å, at 0.84 eV (0.66); one from form A to form D, in which 2 atoms move together, by 1.73 and 1.18 Å, at 0.88 eV (0.69); one from form D to form D, in which 2 atoms move, but not in step, by 1.22 and 1.22 Å, at 0.90 eV (0.66); one from form A to form C, of 2.15 Å, at 0.91 eV (0.75); one from form C to form D, in which 2 atoms move together, by 1.88 and 1.18 Å, at 1.14 eV (0.78); one from form C to form D, in which 2 atoms move, but not in step, by 1.57 and 1.18 Å, at 1.23 eV (0.78). DFT's steps broke off before they had settled the saddle at 1.23 eV, so that energy is only the last step's, and is no result. The potential's own energies, on structures that it relaxed and DFT didn't, give 0.73 eV in this supercell. Taken as they stand, DFT's give a path in all three directions at 0.90 eV. That figure comes from a run that broke down, so it is no result. For such a defect a potential can be much farther from DFT than for a simple ion in a salt. In the supercell the potential has 0.73 eV for the saddle that limits its own easiest path, and on the same structures, with no atom moved, a second potential, PET-OMat, has 0.52 eV.", "The remaining notes are on the crystal's structure and ground state.", "In r²SCAN, a gap as narrow as this crystal's is often half the real one, or less."]}, "run_times": {"this_calculation": ["The learned potential PET-MAD, relaxations and nudged elastic bands for an interstitial's hops, then single points of the smaller cell in PET-OMat (65 atoms, at least 19 paths, minima and saddles relaxed again with 321 atoms): 2.5 h on 16 vCPUs (Intel Xeon).", "The learned potential PET-MAD, finite-difference Hessian to precondition DFT's steps, 9 runs (65 atoms): 48 to 77 s each on 4 vCPUs (AMD EPYC), summing to 8.6 min.", "r²SCAN single point, 40 runs (65 atoms, 9 k-points, spin-polarised): 21 to 70 s each on 16 vCPUs, summing to 22 min.", "Together these used 46 vCPU-hours."]}}